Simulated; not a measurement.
{"formula": "CsRb(N3)2", "space_group": "I422", "property": "effective masses", "method": {"name": "r²SCAN without spin–orbit coupling or phonons, as the bare bands' conductivity masses, averaged over each edge's carriers at 300 K", "program": "The DFT code and BoltzTraP2 26.3.1", "known_error": "We have no test on bands as narrow as its holes', whose masses depend strongly on the functional, and whose real carriers often hop as small polarons, while in our tests the electrons' masses of 12 semiconductors were 8% off HSE06's."}, "notes": ["A carrier's mass is the harmonic mean over directions.", "The distance to the next band is the least at one k-point, among the states within 0.1 eV of the edge.", "Coordinates of k are in the reciprocal axes of the conventional cell.", "The remaining notes are on the crystal's structure and ground state.", "r²SCAN makes azides too stable beside N₂. So an azide can seem stable though the real one would release energy by giving off N₂.", "The gap in r²SCAN is typically 20 to 30% too narrow, by our tests."], "values": {"electron_mass_mₑ": 1.2, "electron_masses_by_direction_mₑ": {"in the ab plane": 0.89, "along c": 4.5}, "electron_density_of_states_mass_mₑ": 1.5, "effective_density_of_conduction_states_at_300_K_per_cm3": 4.6e+19, "conduction_bottom_at": "zone-boundary point k = (0, 0, 1)", "distance_to_the_next_conduction_band_eV": 0.07, "hole_mass_mₑ": 4.1, "hole_masses_by_direction_mₑ": {"in the ab plane": 2.9, "along c": 21}, "hole_density_of_states_mass_mₑ": 5.1, "effective_density_of_valence_states_at_300_K_per_cm3": 2.9e+20, "valence_top_at": "zone-boundary point k = (0, 0, 1)", "distance_to_the_next_valence_band_eV": 0.05}, "structure": {"cell": {"a": 6.459, "c": 7.816}, "sites": [["Cs", "2a", 0, 0, 0], ["Rb", "2b", 0, 0, 0.5], ["N", "4d", 0, 0.5, 0.25], ["N", "8j", 0.3711, 0.8711, 0.25]], "relaxed_in": "r²SCAN", "starting_structure": "a calculated one from the Open Quantum Materials Database"}, "ground_state": {"method": "r²SCAN", "program": "dft", "energy_above_hull_meV_per_atom": 7, "magnetic_order": "none"}, "run_times": {"this_property": ["r²SCAN single point with band energies, 2 runs (8 atoms, 75 k-points): 6 s (bands at 40 k-points) and 11 s (bands at 119 k-points) on 4 vCPUs (AMD EPYC).", "r²SCAN single point with band energies, 3 runs (8 atoms, 75 k-points): from 11 s (bands at 320 k-points) to 23 s (bands at 187 k-points) on 16 vCPUs (Intel Xeon), summing to 48 s.", "BoltzTraP2, band interpolation and Boltzmann transport (8 atoms, 6 bands, 322 irreducible k-points): 6 s on 4 vCPUs (AMD EPYC).", "Together these used 14 vCPU-minutes."]}}